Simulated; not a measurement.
{"series": "exchange with a surface group, as the face changes (reaction: Si₂H₆(g) + Cl* → SiH₃* + SiH₃Cl(g); crystal: Si; cover of the other sites: Cl)", "what_changes": "the face", "about": "These values are gathered from the members' own records, and the series may have further members that aren't given here. A pair of members is compared in the methods that have both. The methods disagree on it if two put it in opposite orders, each by more than any stated margin, and it's otherwise too close to tell if one is within that margin. Signs are counted likewise. A percentage is null where the mean size is within the margin. Agreement between methods doesn't show that they're right.", "quantities": [{"quantity": "the barrier from the lowest earlier minimum on the surface to the saddle, in eV", "methods_and_checks": [{"for": ["(001)-2×1 with rebonded SB steps, at a surface Si atom that is rebonded to a step", "(001)-2×1, at a surface Si atom"], "about": "Plane-wave PAW DFT on slabs in the DFT code, with no zero-point terms. A learned potential proposed the structures, r²SCAN+rVV10 converged them, and any other method is a single point on those. This sort of step hasn't been checked against measurements. Where 17 of our saddles' energies from the gas were set against experiments, mostly for small molecules on silicon and metals, r²SCAN+rVV10 was off by 0.38 eV on average (70% of their mean size), and too low in 16. On the same structures the error was 0.30 eV (55%) in rev-vdW-DF2, 0.28 eV (51%) in RPBE. RPBE has no dispersion term, so can put a state that dispersion binds, as it does a large adsorbed molecule, far too high. The methods' agreement is therefore also counted without it. A value “on a cluster” is a hybrid's on the slab, corrected to the named method on a cluster that is cut from it, and so isn't independent of that hybrid's."}, {"for": ["(110), at a surface Si atom"], "about": "Plane-wave PAW DFT on slabs in the DFT code, with no zero-point terms. A learned potential proposed the structures, r²SCAN+rVV10 converged them, and any other method is a single point on those. This sort of step hasn't been checked against measurements. Where 17 of our saddles' energies from the gas were set against experiments, mostly for small molecules on silicon and metals, r²SCAN+rVV10 was off by 0.38 eV on average (70% of their mean size), and too low in 16. On the same structures the error was 0.30 eV (55%) in rev-vdW-DF2, 0.28 eV (51%) in RPBE. RPBE has no dispersion term, so can put a state that dispersion binds, as it does a large adsorbed molecule, far too high. The methods' agreement is therefore also counted without it."}], "members": [{"member": "(001)-2×1 with rebonded SB steps, at a surface Si atom that is rebonded to a step", "note": "Its own record lists a doubt.", "r²SCAN+rVV10": 2.3, "CCSD(T) on a cluster": 2.48, "HSE06-D3(BJ)": 2.25, "rev-vdW-DF2": 2.17, "RPBE": 2.76, "ωB97M-V on a cluster": 2.34}, {"member": "(001)-2×1, at a surface Si atom", "note": "Its own record lists a doubt.", "r²SCAN+rVV10": 2.37, "CCSD(T) on a cluster": 2.51, "HSE06-D3(BJ)": 2.33, "rev-vdW-DF2": 2.27, "RPBE": 3.18, "ωB97M-V": 2.37}, {"member": "(110), at a surface Si atom", "note": "No path was found."}], "agreement": {"margin": 0.03, "all methods but CCSD(T) on a cluster and RPBE and ωB97M-V on a cluster": {"on_each_member's_sign": {"agree": 2, "disagree": 0}, "on_each_pair's_order": {"agree": 1, "disagree": 0}}, "all methods": {"on_each_member's_sign": {"agree": 2, "disagree": 0}, "on_each_pair's_order": {"agree": 0, "disagree": 0, "too_close_to_tell": 1}}, "HSE06-D3(BJ) against r²SCAN+rVV10": {"on_each_member's_sign": {"agree": 2, "disagree": 0}, "on_each_pair's_order": {"agree": 1, "disagree": 0}, "mean_difference": -0.045, "mean_absolute_difference_as_percent_of_the_mean_size": 1.9, "mean_absolute_difference_in_changes_between_members_as_percent_of_their_mean_size": 14.3}, "rev-vdW-DF2 against r²SCAN+rVV10": {"on_each_member's_sign": {"agree": 2, "disagree": 0}, "on_each_pair's_order": {"agree": 1, "disagree": 0}, "mean_difference": -0.115, "mean_absolute_difference_as_percent_of_the_mean_size": 4.9, "mean_absolute_difference_in_changes_between_members_as_percent_of_their_mean_size": 42.9}, "CCSD(T) on a cluster against r²SCAN+rVV10": {"on_each_member's_sign": {"agree": 2, "disagree": 0}, "on_each_pair's_order": {"agree": 0, "disagree": 0, "too_close_to_tell": 1}, "mean_difference": 0.16, "mean_absolute_difference_as_percent_of_the_mean_size": 6.9, "mean_absolute_difference_in_changes_between_members_as_percent_of_their_mean_size": 57.1}, "RPBE against r²SCAN+rVV10": {"on_each_member's_sign": {"agree": 2, "disagree": 0}, "on_each_pair's_order": {"agree": 1, "disagree": 0}, "mean_difference": 0.635, "mean_absolute_difference_as_percent_of_the_mean_size": 27.2, "mean_absolute_difference_in_changes_between_members_as_percent_of_their_mean_size": 500.0}}}, {"quantity": "the largest rise on the whole way from the reactants to the products, any desorption included, in eV", "methods_and_checks": [{"for": ["(001)-2×1 with rebonded SB steps, at a surface Si atom that is rebonded to a step", "(001)-2×1, at a surface Si atom"], "about": "Plane-wave PAW DFT on slabs in the DFT code, with no zero-point terms. A learned potential proposed the structures, r²SCAN+rVV10 converged them, and any other method is a single point on those. This sort of step hasn't been checked against measurements. Where 17 of our saddles' energies from the gas were set against experiments, mostly for small molecules on silicon and metals, r²SCAN+rVV10 was off by 0.38 eV on average (70% of their mean size), and too low in 16. On the same structures the error was 0.30 eV (55%) in rev-vdW-DF2, 0.28 eV (51%) in RPBE. RPBE has no dispersion term, so can put a state that dispersion binds, as it does a large adsorbed molecule, far too high. The methods' agreement is therefore also counted without it. A value “on a cluster” is a hybrid's on the slab, corrected to the named method on a cluster that is cut from it, and so isn't independent of that hybrid's."}, {"for": ["(110), at a surface Si atom"], "about": "Plane-wave PAW DFT on slabs in the DFT code, with no zero-point terms. A learned potential proposed the structures, r²SCAN+rVV10 converged them, and any other method is a single point on those. This sort of step hasn't been checked against measurements. Where 17 of our saddles' energies from the gas were set against experiments, mostly for small molecules on silicon and metals, r²SCAN+rVV10 was off by 0.38 eV on average (70% of their mean size), and too low in 16. On the same structures the error was 0.30 eV (55%) in rev-vdW-DF2, 0.28 eV (51%) in RPBE. RPBE has no dispersion term, so can put a state that dispersion binds, as it does a large adsorbed molecule, far too high. The methods' agreement is therefore also counted without it."}], "members": [{"member": "(001)-2×1 with rebonded SB steps, at a surface Si atom that is rebonded to a step", "note": "Its own record lists a doubt.", "r²SCAN+rVV10": 2.3, "CCSD(T) on a cluster": 2.48, "HSE06-D3(BJ)": 2.25, "rev-vdW-DF2": 2.17, "RPBE": 3.04, "ωB97M-V on a cluster": 2.34}, {"member": "(001)-2×1, at a surface Si atom", "note": "Its own record lists a doubt.", "r²SCAN+rVV10": 2.37, "CCSD(T) on a cluster": 2.51, "HSE06-D3(BJ)": 2.33, "rev-vdW-DF2": 2.27, "RPBE": 3.31, "ωB97M-V": 2.37}, {"member": "(110), at a surface Si atom", "note": "No path was found."}], "agreement": {"margin": 0.03, "all methods but CCSD(T) on a cluster and RPBE and ωB97M-V on a cluster": {"on_each_member's_sign": {"agree": 2, "disagree": 0}, "on_each_pair's_order": {"agree": 1, "disagree": 0}}, "all methods": {"on_each_member's_sign": {"agree": 2, "disagree": 0}, "on_each_pair's_order": {"agree": 0, "disagree": 0, "too_close_to_tell": 1}}, "HSE06-D3(BJ) against r²SCAN+rVV10": {"on_each_member's_sign": {"agree": 2, "disagree": 0}, "on_each_pair's_order": {"agree": 1, "disagree": 0}, "mean_difference": -0.045, "mean_absolute_difference_as_percent_of_the_mean_size": 1.9, "mean_absolute_difference_in_changes_between_members_as_percent_of_their_mean_size": 14.3}, "rev-vdW-DF2 against r²SCAN+rVV10": {"on_each_member's_sign": {"agree": 2, "disagree": 0}, "on_each_pair's_order": {"agree": 1, "disagree": 0}, "mean_difference": -0.115, "mean_absolute_difference_as_percent_of_the_mean_size": 4.9, "mean_absolute_difference_in_changes_between_members_as_percent_of_their_mean_size": 42.9}, "CCSD(T) on a cluster against r²SCAN+rVV10": {"on_each_member's_sign": {"agree": 2, "disagree": 0}, "on_each_pair's_order": {"agree": 0, "disagree": 0, "too_close_to_tell": 1}, "mean_difference": 0.16, "mean_absolute_difference_as_percent_of_the_mean_size": 6.9, "mean_absolute_difference_in_changes_between_members_as_percent_of_their_mean_size": 57.1}, "RPBE against r²SCAN+rVV10": {"on_each_member's_sign": {"agree": 2, "disagree": 0}, "on_each_pair's_order": {"agree": 1, "disagree": 0}, "mean_difference": 0.84, "mean_absolute_difference_as_percent_of_the_mean_size": 36.0, "mean_absolute_difference_in_changes_between_members_as_percent_of_their_mean_size": 285.7}}}, {"quantity": "the saddle's energy from the gas, in eV", "methods_and_checks": [{"for": ["(001)-2×1 with rebonded SB steps, at a surface Si atom that is rebonded to a step", "(001)-2×1, at a surface Si atom"], "about": "Plane-wave PAW DFT on slabs in the DFT code, with no zero-point terms. A learned potential proposed the structures, r²SCAN+rVV10 converged them, and any other method is a single point on those. This sort of step hasn't been checked against measurements. Where 17 of our saddles' energies from the gas were set against experiments, mostly for small molecules on silicon and metals, r²SCAN+rVV10 was off by 0.38 eV on average (70% of their mean size), and too low in 16. On the same structures the error was 0.30 eV (55%) in rev-vdW-DF2, 0.28 eV (51%) in RPBE. RPBE has no dispersion term, so can put a state that dispersion binds, as it does a large adsorbed molecule, far too high. The methods' agreement is therefore also counted without it. A value “on a cluster” is a hybrid's on the slab, corrected to the named method on a cluster that is cut from it, and so isn't independent of that hybrid's."}, {"for": ["(110), at a surface Si atom"], "about": "Plane-wave PAW DFT on slabs in the DFT code, with no zero-point terms. A learned potential proposed the structures, r²SCAN+rVV10 converged them, and any other method is a single point on those. This sort of step hasn't been checked against measurements. Where 17 of our saddles' energies from the gas were set against experiments, mostly for small molecules on silicon and metals, r²SCAN+rVV10 was off by 0.38 eV on average (70% of their mean size), and too low in 16. On the same structures the error was 0.30 eV (55%) in rev-vdW-DF2, 0.28 eV (51%) in RPBE. RPBE has no dispersion term, so can put a state that dispersion binds, as it does a large adsorbed molecule, far too high. The methods' agreement is therefore also counted without it."}], "members": [{"member": "(001)-2×1 with rebonded SB steps, at a surface Si atom that is rebonded to a step", "note": "Its own record lists a doubt.", "r²SCAN+rVV10": 1.99, "CCSD(T) on a cluster": 2.11, "HSE06-D3(BJ)": 1.86, "rev-vdW-DF2": 1.88, "RPBE": 3.04, "ωB97M-V on a cluster": 1.96}, {"member": "(001)-2×1, at a surface Si atom", "note": "Its own record lists a doubt.", "r²SCAN+rVV10": 2.16, "CCSD(T) on a cluster": 2.26, "HSE06-D3(BJ)": 2.05, "rev-vdW-DF2": 2.05, "RPBE": 3.31, "ωB97M-V": 2.12}, {"member": "(110), at a surface Si atom", "note": "No path was found."}], "agreement": {"margin": 0.03, "all methods but CCSD(T) on a cluster and RPBE and ωB97M-V on a cluster": {"on_each_member's_sign": {"agree": 2, "disagree": 0}, "on_each_pair's_order": {"agree": 1, "disagree": 0}}, "all methods": {"on_each_member's_sign": {"agree": 2, "disagree": 0}, "on_each_pair's_order": {"agree": 1, "disagree": 0}}, "HSE06-D3(BJ) against r²SCAN+rVV10": {"on_each_member's_sign": {"agree": 2, "disagree": 0}, "on_each_pair's_order": {"agree": 1, "disagree": 0}, "mean_difference": -0.12, "mean_absolute_difference_as_percent_of_the_mean_size": 5.8, "mean_absolute_difference_in_changes_between_members_as_percent_of_their_mean_size": 11.8}, "rev-vdW-DF2 against r²SCAN+rVV10": {"on_each_member's_sign": {"agree": 2, "disagree": 0}, "on_each_pair's_order": {"agree": 1, "disagree": 0}, "mean_difference": -0.11, "mean_absolute_difference_as_percent_of_the_mean_size": 5.3, "mean_absolute_difference_in_changes_between_members_as_percent_of_their_mean_size": 0.0}, "CCSD(T) on a cluster against r²SCAN+rVV10": {"on_each_member's_sign": {"agree": 2, "disagree": 0}, "on_each_pair's_order": {"agree": 1, "disagree": 0}, "mean_difference": 0.11, "mean_absolute_difference_as_percent_of_the_mean_size": 5.3, "mean_absolute_difference_in_changes_between_members_as_percent_of_their_mean_size": 11.8}, "RPBE against r²SCAN+rVV10": {"on_each_member's_sign": {"agree": 2, "disagree": 0}, "on_each_pair's_order": {"agree": 1, "disagree": 0}, "mean_difference": 1.1, "mean_absolute_difference_as_percent_of_the_mean_size": 53.0, "mean_absolute_difference_in_changes_between_members_as_percent_of_their_mean_size": 58.8}}}, {"quantity": "the adsorption energy, in eV", "methods_and_checks": [{"for": ["(001)-2×1 with rebonded SB steps, at a surface Si atom that is rebonded to a step", "(001)-2×1, at a surface Si atom"], "about": "Plane-wave PAW DFT on slabs in the DFT code, with no zero-point terms. A learned potential proposed the structures, r²SCAN+rVV10 converged them, and any other method is a single point on those. This sort of step hasn't been checked against measurements. Where 17 of our saddles' energies from the gas were set against experiments, mostly for small molecules on silicon and metals, r²SCAN+rVV10 was off by 0.38 eV on average (70% of their mean size), and too low in 16. On the same structures the error was 0.30 eV (55%) in rev-vdW-DF2, 0.28 eV (51%) in RPBE. RPBE has no dispersion term, so can put a state that dispersion binds, as it does a large adsorbed molecule, far too high. The methods' agreement is therefore also counted without it. A value “on a cluster” is a hybrid's on the slab, corrected to the named method on a cluster that is cut from it, and so isn't independent of that hybrid's."}, {"for": ["(110), at a surface Si atom"], "about": "Plane-wave PAW DFT on slabs in the DFT code, with no zero-point terms. A learned potential proposed the structures, r²SCAN+rVV10 converged them, and any other method is a single point on those. This sort of step hasn't been checked against measurements. Where 17 of our saddles' energies from the gas were set against experiments, mostly for small molecules on silicon and metals, r²SCAN+rVV10 was off by 0.38 eV on average (70% of their mean size), and too low in 16. On the same structures the error was 0.30 eV (55%) in rev-vdW-DF2, 0.28 eV (51%) in RPBE. RPBE has no dispersion term, so can put a state that dispersion binds, as it does a large adsorbed molecule, far too high. The methods' agreement is therefore also counted without it."}], "members": [{"member": "(001)-2×1 with rebonded SB steps, at a surface Si atom that is rebonded to a step", "note": "Its own record lists a doubt.", "r²SCAN+rVV10": -0.31, "CCSD(T) on a cluster": -0.37, "HSE06-D3(BJ)": -0.4, "rev-vdW-DF2": -0.3, "RPBE": 0.28, "ωB97M-V on a cluster": -0.38}, {"member": "(001)-2×1, at a surface Si atom", "note": "Its own record lists a doubt.", "r²SCAN+rVV10": -0.21, "CCSD(T) on a cluster": -0.25, "HSE06-D3(BJ)": -0.29, "rev-vdW-DF2": -0.21, "RPBE": 0.13, "ωB97M-V": -0.25}, {"member": "(110), at a surface Si atom", "r²SCAN+rVV10": -0.24, "HSE06-D3(BJ)": -0.3, "rev-vdW-DF2": -0.27, "RPBE": 0.17, "ωB97M-V": -0.31}], "agreement": {"margin": 0.03, "all methods but CCSD(T) on a cluster and RPBE and ωB97M-V on a cluster": {"on_each_member's_sign": {"agree": 3, "disagree": 0}, "on_each_pair's_order": {"agree": 1, "disagree": 0, "too_close_to_tell": 2}}, "all methods": {"on_each_member's_sign": {"agree": 0, "disagree": 3}, "on_each_pair's_order": {"agree": 0, "disagree": 3}}, "HSE06-D3(BJ) against r²SCAN+rVV10": {"on_each_member's_sign": {"agree": 3, "disagree": 0}, "on_each_pair's_order": {"agree": 2, "disagree": 0, "too_close_to_tell": 1}, "mean_difference": -0.0767, "mean_absolute_difference_as_percent_of_the_mean_size": 30.3, "mean_absolute_difference_in_changes_between_members_as_percent_of_their_mean_size": 30.0}, "rev-vdW-DF2 against r²SCAN+rVV10": {"on_each_member's_sign": {"agree": 3, "disagree": 0}, "on_each_pair's_order": {"agree": 1, "disagree": 0, "too_close_to_tell": 2}, "mean_difference": -0.00667, "mean_absolute_difference_as_percent_of_the_mean_size": 5.3, "mean_absolute_difference_in_changes_between_members_as_percent_of_their_mean_size": 40.0}, "ωB97M-V against r²SCAN+rVV10": {"on_each_member's_sign": {"agree": 2, "disagree": 0}, "on_each_pair's_order": {"agree": 0, "disagree": 0, "too_close_to_tell": 1}, "mean_difference": -0.055, "mean_absolute_difference_as_percent_of_the_mean_size": 24.4, "mean_absolute_difference_in_changes_between_members_as_percent_of_their_mean_size": null}, "RPBE against r²SCAN+rVV10": {"on_each_member's_sign": {"agree": 0, "disagree": 3}, "on_each_pair's_order": {"agree": 0, "disagree": 2, "too_close_to_tell": 1}, "mean_difference": 0.447, "mean_absolute_difference_as_percent_of_the_mean_size": 176.3, "mean_absolute_difference_in_changes_between_members_as_percent_of_their_mean_size": 250.0}, "CCSD(T) on a cluster against r²SCAN+rVV10": {"on_each_member's_sign": {"agree": 2, "disagree": 0}, "on_each_pair's_order": {"agree": 1, "disagree": 0}, "mean_difference": -0.05, "mean_absolute_difference_as_percent_of_the_mean_size": 19.2, "mean_absolute_difference_in_changes_between_members_as_percent_of_their_mean_size": 20.0}}}, {"quantity": "the reaction energy, in eV", "methods_and_checks": [{"for": ["(001)-2×1 with rebonded SB steps, at a surface Si atom that is rebonded to a step", "(001)-2×1, at a surface Si atom"], "about": "Plane-wave PAW DFT on slabs in the DFT code, with no zero-point terms. A learned potential proposed the structures, r²SCAN+rVV10 converged them, and any other method is a single point on those. This sort of step hasn't been checked against measurements. Where 17 of our saddles' energies from the gas were set against experiments, mostly for small molecules on silicon and metals, r²SCAN+rVV10 was off by 0.38 eV on average (70% of their mean size), and too low in 16. On the same structures the error was 0.30 eV (55%) in rev-vdW-DF2, 0.28 eV (51%) in RPBE. RPBE has no dispersion term, so can put a state that dispersion binds, as it does a large adsorbed molecule, far too high. The methods' agreement is therefore also counted without it. A value “on a cluster” is a hybrid's on the slab, corrected to the named method on a cluster that is cut from it, and so isn't independent of that hybrid's."}, {"for": ["(110), at a surface Si atom"], "about": "Plane-wave PAW DFT on slabs in the DFT code, with no zero-point terms. A learned potential proposed the structures, r²SCAN+rVV10 converged them, and any other method is a single point on those. This sort of step hasn't been checked against measurements. Where 17 of our saddles' energies from the gas were set against experiments, mostly for small molecules on silicon and metals, r²SCAN+rVV10 was off by 0.38 eV on average (70% of their mean size), and too low in 16. On the same structures the error was 0.30 eV (55%) in rev-vdW-DF2, 0.28 eV (51%) in RPBE. RPBE has no dispersion term, so can put a state that dispersion binds, as it does a large adsorbed molecule, far too high. The methods' agreement is therefore also counted without it."}], "members": [{"member": "(001)-2×1 with rebonded SB steps, at a surface Si atom that is rebonded to a step", "note": "Its own record lists a doubt.", "r²SCAN+rVV10": -0.3, "CCSD(T) on a cluster": -0.4, "HSE06-D3(BJ)": -0.37, "rev-vdW-DF2": -0.3, "RPBE": -0.14, "ωB97M-V on a cluster": -0.37}, {"member": "(001)-2×1, at a surface Si atom", "note": "Its own record lists a doubt.", "r²SCAN+rVV10": -0.3, "CCSD(T) on a cluster": -0.41, "HSE06-D3(BJ)": -0.37, "rev-vdW-DF2": -0.3, "RPBE": -0.12, "ωB97M-V": -0.37}, {"member": "(110), at a surface Si atom", "r²SCAN+rVV10": -0.25, "HSE06-D3(BJ)": -0.25, "rev-vdW-DF2": -0.28, "RPBE": 0.0, "ωB97M-V": -0.37}], "agreement": {"margin": 0.03, "all methods but CCSD(T) on a cluster and RPBE and ωB97M-V on a cluster": {"on_each_member's_sign": {"agree": 3, "disagree": 0}, "on_each_pair's_order": {"agree": 0, "disagree": 0, "too_close_to_tell": 3}}, "all methods": {"on_each_member's_sign": {"agree": 2, "disagree": 0, "too_close_to_tell": 1}, "on_each_pair's_order": {"agree": 0, "disagree": 0, "too_close_to_tell": 3}}, "HSE06-D3(BJ) against r²SCAN+rVV10": {"on_each_member's_sign": {"agree": 3, "disagree": 0}, "on_each_pair's_order": {"agree": 2, "disagree": 0, "too_close_to_tell": 1}, "mean_difference": -0.0467, "mean_absolute_difference_as_percent_of_the_mean_size": 16.5, "mean_absolute_difference_in_changes_between_members_as_percent_of_their_mean_size": 140.0}, "rev-vdW-DF2 against r²SCAN+rVV10": {"on_each_member's_sign": {"agree": 3, "disagree": 0}, "on_each_pair's_order": {"agree": 0, "disagree": 0, "too_close_to_tell": 3}, "mean_difference": -0.01, "mean_absolute_difference_as_percent_of_the_mean_size": 3.5, "mean_absolute_difference_in_changes_between_members_as_percent_of_their_mean_size": 60.0}, "ωB97M-V against r²SCAN+rVV10": {"on_each_member's_sign": {"agree": 2, "disagree": 0}, "on_each_pair's_order": {"agree": 0, "disagree": 0, "too_close_to_tell": 1}, "mean_difference": -0.095, "mean_absolute_difference_as_percent_of_the_mean_size": 34.5, "mean_absolute_difference_in_changes_between_members_as_percent_of_their_mean_size": 100.0}, "RPBE against r²SCAN+rVV10": {"on_each_member's_sign": {"agree": 2, "disagree": 0, "too_close_to_tell": 1}, "on_each_pair's_order": {"agree": 2, "disagree": 0, "too_close_to_tell": 1}, "mean_difference": 0.197, "mean_absolute_difference_as_percent_of_the_mean_size": 69.4, "mean_absolute_difference_in_changes_between_members_as_percent_of_their_mean_size": 180.0}, "CCSD(T) on a cluster against r²SCAN+rVV10": {"on_each_member's_sign": {"agree": 2, "disagree": 0}, "on_each_pair's_order": {"agree": 0, "disagree": 0, "too_close_to_tell": 1}, "mean_difference": -0.105, "mean_absolute_difference_as_percent_of_the_mean_size": 35.0, "mean_absolute_difference_in_changes_between_members_as_percent_of_their_mean_size": null}}}]}